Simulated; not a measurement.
{"formula": "Rb2MnFeCl6", "space_group": "Immm", "property": "effective masses", "method": {"name": "r²SCAN+U+rVV10 without spin–orbit coupling or phonons, as the bare bands' conductivity masses, averaged over each edge's carriers at 300 K", "program": "The DFT code and BoltzTraP2 26.3.1"}, "notes": ["A carrier's mass is the harmonic mean over directions.", "The distance to the next band is the least at one k-point, among the states within 0.1 eV of the edge.", "A density-of-states mass is that of one band with both spins which would hold as many carriers.", "The moments are held in their order, which a real crystal may have lost at 300 K. Another order, even of nearly the same energy, can halve or double a heavy mass.", "These masses can depend strongly on the U, and with the same U two codes differed by a quarter in one of our tests. Real carriers in such a crystal may hop as small polarons, which are left out.", "Coordinates of k are in the reciprocal axes of the conventional cell.", "The remaining notes are on the crystal's structure and ground state.", "In our tests on five chlorides and bromides, the gap in r²SCAN with a U was up to 1.5 eV too narrow.", "r²SCAN+U+rVV10 can choose the wrong magnetic order, or give one to a crystal that really has none.", "With a U, an order of the d orbitals can distort a crystal far more than it really does."], "caution": "Some of these results are doubtful; see the notes after them.", "structure": {"cell": {"a": 7.012, "b": 7.061, "c": 9.996}, "sites": [["Rb", "4i", 0, 0, 0.2509], ["Mn", "2b", 0, 0.5, 0.5], ["Fe", "2d", 0.5, 0, 0.5], ["Cl", "4j", 0.5, 0, 0.2501], ["Cl", "8n", 0.2467, 0.2522, 0]], "relaxed_in": "r²SCAN+U+rVV10 (U = 1.7 eV on Mn and 2.5 eV on Fe)", "starting_structure": "a calculated one from the Alexandria database"}, "values": {"electron_mass_mₑ": 3.5, "electron_masses_by_direction_mₑ": {"along a": 2.3, "along c": 4.0, "along b": 6.0}, "electron_density_of_states_mass_mₑ": 2.1, "effective_density_of_conduction_states_at_300_K_per_cm3": 7.6e+19, "conduction_bottom_at": "zone-boundary point k = (0, 0, 1)", "distance_to_the_next_conduction_band_of_its_spin_eV": 0.32, "distance_to_the_conduction_bottom_of_the_other_spin_eV": 1.07, "hole_mass_mₑ": 5.7, "hole_masses_by_direction_mₑ": {"along c": 4.0, "along a": 6.3, "along b": 8.9}, "hole_density_of_states_mass_mₑ": 3.0, "effective_density_of_valence_states_at_300_K_per_cm3": 1.3e+20, "valence_top_at": "zone-boundary point k = (0, 0, 1)", "distance_to_the_next_valence_band_of_its_spin_eV": 0.62, "distance_to_the_valence_top_of_the_other_spin_eV": 0.97}, "ground_state": {"method": "r²SCAN+U+rVV10", "program": "dft", "energy_above_hull_meV_per_atom": 4, "magnetic_order": "ferrimagnetic"}, "notes_on_the_results": {"notes": ["The remaining notes are on the crystal's structure and ground state.", "The crystal's structure is within 0.1 Å of space group Fm-3m.", "The crystal's relaxation began in space group Fm-3m with 10 atoms in the primitive cell, and didn't keep that symmetry."], "on_the_method": {"known_error": "We have no test on magnets or on bands as narrow as its electrons' and holes', whose masses depend strongly on the functional and the U, and whose real carriers often hop as small polarons."}}, "run_times": {"this_property": ["r²SCAN+U+rVV10 single point with band energies, 5 runs (10 atoms, 144 k-points, spin-polarised): from 11 s (bands at 9 k-points) to 66 s (bands at 320 k-points) on 16 vCPUs (Intel Xeon), summing to 2.7 min.", "BoltzTraP2, band interpolation and Boltzmann transport (10 atoms, 4 bands, 214 irreducible k-points): 4 s on 4 vCPUs (Intel Xeon).", "Together these used 44 vCPU-minutes."]}}